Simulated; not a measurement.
{"formula": "Sr3Fe2ZrO9", "space_group": "P-3m1", "property": "Bader charges", "method": {"name": "r²SCAN+U (U = 2.5 eV on Fe), with Bader's analysis of the density", "program": "our DFT code", "known_error": "In our tests on over 100 crystals, our DFT code's and VASP's mean charges of an element differed by 0.01 e in the median, and by about 0.3 e at most, in perchlorates, where our DFT code's match a calculation with all the electrons."}, "notes": ["Sites are numbered by element in the order of the structure's list, and are given only where an element's atoms differ by 0.05 e or more.", "A Bader charge is not an oxidation state: in a salt it's usually smaller, and in an alloy it also counts how the atoms share the space.", "Our own script averages the atoms' charges, and gives any maximum of the density on a bond between two like atoms of a non-metal or metalloid to those atoms.", "Electrons between the atoms, as in an electride, count as an atom's unless the density has a maximum there.", "The remaining notes are on the crystal's structure and ground state.", "r²SCAN+U can choose the wrong magnetic order, or give one to a crystal that really has none."], "caution": "The crystal's structure or ground state is in some doubt; see the notes after the results.", "structure": {"cell": {"a": 5.574, "c": 6.845}, "sites": [["Sr", "1a", 0, 0, 0], ["Sr", "2d", "1/3", "2/3", 0.3203], ["Fe", "2d", "1/3", "2/3", 0.8379], ["Zr", "1b", 0, 0, 0.5], ["O", "3e", 0.5, 0, 0], ["O", "6i", 0.1719, 0.8281, 0.6766]], "relaxed_in": "r²SCAN+U (U = 2.5 eV on Fe)", "starting_structure": "a calculated one from the Alexandria database"}, "values": {"mean_charges_e": {"Sr": 1.63, "Fe": 1.98, "Zr": 2.59, "O": -1.27}, "charges_of_unlike_sites_e": {"O1": -1.21, "O2": -1.31}, "mean_basin_volumes_Å3": {"Sr": 15.8, "Fe": 6.7, "Zr": 9.5, "O": 12.6}}, "ground_state": {"method": "r²SCAN+U", "program": "our DFT code", "energy_above_hull_meV_per_atom": 29, "magnetic_order": "ferromagnetic"}, "notes_on_the_results": {"notes": ["The remaining notes are on the crystal's structure and ground state.", "The Fe ions lie on a symmetry axis and, by a rough count from the net moment, may have their d level partly filled, and no run started from a Jahn–Teller distortion that alternates from ion to ion. So r²SCAN+U could have missed a gap that needs such a distortion, or an order of the orbitals or charges.", "The crystal comes out as a metal with its U, which suits insulators: a U favours moments, and an order of charges or orbitals that would open a gap can be missed."]}, "run_times": {"this_property": ["Our DFT code, r²SCAN+U single point with Bader charges (15 atoms, 486 k-points, spin-polarised): 25 s on 16 vCPUs (AMD EPYC)."]}}